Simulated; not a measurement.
{"formula": "Y3Ni4In7", "space_group": "C2/m", "property": "relaxed structure and formation energy", "method": {"name": "r²SCAN", "program": "dft", "known_error": "On alloys and other crystals with few anions or none in our tests, it missed measured formation enthalpies by 0.05 eV per atom and volumes by 1.5% on average. Its competing phases and elements may have used any of our builds. Put on one zero, their energies agreed within 0.13 meV per atom in nine of ten, but about one magnetic run in fifty ended in another state."}, "notes": ["The hull is built from a list of measured and predicted phases of these elements, in the same method. Most of those were relaxed by a learned potential and then loosely by DFT, which in a few left the potential's cell as it was.", "In our tests the cohesive energies of 22 transition metals missed by 0.4 eV per atom on average, and a compound carries its elements' errors in proportion.", "The states at the Fermi level are averaged over about 0.1 eV.", "A label such as Y1 counts that element's sites, in the structure's order.", "The formation energy is relative to hcp Y (ferromagnetic in r²SCAN, unlike the real metal; the moments lower that metal by about 40 meV per Y atom), ferromagnetic fcc Ni and tetragonal In.", "Our list of phases has no other structure of this formula, so none was compared."], "values": {"formation_energy_eV_per_atom": -0.437, "energy_above_hull_meV_per_atom": 54, "cohesive_energy_eV_per_atom": 3.85, "band_gap_eV": 0.0, "states_at_fermi_level_per_eV_per_atom": 0.48, "unenhanced_sommerfeld_coefficient_mJ_per_K2_per_mol_of_atoms": 1.12, "density_g_per_cm3": 7.68, "volume_Å3_per_atom": 20.14, "magnetic_order": "none", "dimensions_of_bonding": 3, "is_polar": false, "nearest_neighbours_Å": {"Ni–In": 2.57, "Y–Ni": 3.08}, "neighbours": {"Y1": "6 Ni (2 at 3.14 and 4 at 3.30 Å) and 10 In (6 at 3.43 and 4 at 3.54 Å)", "Y2": "4 Ni at 3.08 Å and 10 In at 3.10 to 3.48 Å", "Ni1": "6 In at 2.67 to 2.72 Å and 3 Y (2 at 3.08 and 1 at 3.14 Å)", "Ni2": "5 In at 2.57 to 2.67 Å and 4 Y (2 at 3.08 and 2 at 3.30 Å)", "In1": "2 Ni at 2.71 Å (180° apart), 6 In (4 at 3.10 and 2 at 3.16 Å) and 4 Y at 3.34 Å [cuboctahedron]", "In2": "3 Ni (2 at 2.60 and 1 at 2.67 Å), 5 In (2 at 3.01, 2 at 3.15 and 1 at 3.16 Å) and 4 Y (1 at 3.20, 2 at 3.30 and 1 at 3.43 Å)", "In3": "4 Ni (1 at 2.57, 2 at 2.67 and 1 at 2.70 Å), 1 In at 2.84 Å and 5 Y (2 at 3.10, 1 at 3.32 and 2 at 3.54 Å) [2 more In at 3.34 Å]", "In4": "3 Ni (1 at 2.61 and 2 at 2.72 Å), 5 In (1 at 2.84, 2 at 3.01 and 2 at 3.10 Å) and 4 Y (1 at 3.32, 2 at 3.43 and 1 at 3.48 Å)"}, "lowest_mixture_of_other_formulas": [{"formula": "YNiIn2", "space_group": "Cmcm", "share_of_atoms": 0.857, "formation_energy_eV_per_atom": -0.535, "structure_is_from": "the Materials Project"}, {"formula": "NiIn", "space_group": "P6/mmm", "share_of_atoms": 0.143, "formation_energy_eV_per_atom": -0.222, "structure_is_from": "the Materials Project"}], "energy_above_that_mixture_meV_per_atom": 54}, "structure": {"cell": {"a": 16.239, "b": 4.296, "c": 9.818, "beta": 124.57}, "sites": [["Y", "2a", 0, 0, 0], ["Y", "4i", 0.3094, 0, 0.3002], ["Ni", "4i", 0.1184, 0, 0.8348], ["Ni", "4i", 0.3342, 0, 0.7245], ["In", "2c", 0, 0, 0.5], ["In", "4i", 0.1639, 0, 0.4221], ["In", "4i", 0.3165, 0, 0.9687], ["In", "4i", 0.4942, 0, 0.7227]], "relaxed_in": "r²SCAN", "before_relaxation": {"source": "a guess, made by putting other elements into a known structure and scaling its cell", "space_group": "C2/m", "cell": {"a": 16.317, "b": 4.443, "c": 9.786, "beta": 125.09}, "sites": [["Y", "2a", 0, 0, 0], ["Y", "4i", 0.308, 0, 0.3062], ["Ni", "4i", 0.1188, 0, 0.8418], ["Ni", "4i", 0.338, 0, 0.7144], ["In", "2c", 0, 0, 0.5], ["In", "4i", 0.15, 0, 0.4209], ["In", "4i", 0.3195, 0, 0.9735], ["In", "4i", 0.4962, 0, 0.7061]]}}, "notes_on_the_results": {"notes": ["DFT reaches this structure both by itself and after a learned potential has taken the relaxation's first steps. No distortion of lower symmetry was looked for, except any that an order of spins or orbitals brings, so the crystal may be unstable against one.", "No lower state came from starting with parallel or opposed spins."]}, "run_times": {"relaxation_and_ground_state": ["The learned potential PET-OMat, first guess at the structure, which DFT may not use (14 atoms): 11 s on 4 vCPUs (AMD EPYC).", "r²SCAN single point, 4 runs (14 atoms): from 16 s (135 k-points, light settings) to 37 s (144 k-points, light settings) on 4 vCPUs, summing to 89 s.", "r²SCAN single point, 10 runs: from 10 s (14 atoms, 160 k-points, light settings) to 1.7 min (28 atoms, 72 k-points, spin-polarised, light settings) on 16 vCPUs, summing to 5.4 min.", "r²SCAN relaxation, 2 runs (14 atoms, 5 steps): 13 s (48 k-points) and 33 s (135 k-points) on 16 vCPUs (Intel Xeon).", "r²SCAN single point with band energies (14 atoms, 160 k-points, bands at 214 k-points): 41 s on 16 vCPUs (Intel Xeon).", "Together these used 1.9 vCPU-hours."]}}